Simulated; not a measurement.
{"material": "amorphous Mg₀.₉Al₀.₁O₀.₆₄N₀.₂₇ on 4H-SiC", "family": "amorphous insulators on GaN and silicon carbide", "design": {"channel": "4H-SiC", "host": "Mg", "guest": "Al", "share": 0.1, "nitrogen": 0.3}, "what": "one cell of amorphous Mg₀.₉Al₀.₁O₀.₆₄N₀.₂₇", "formula": "Al7Mg63N19O45", "method": "Quenched from the melt with the learned potential PET-MAD, which also gave the vibrations, and relaxed with its cell in r²SCAN (our DFT code). The gap with vibrations is from one snapshot, so its difference from the gap at rest is noisy. A gap is at Γ. It passes over one filled level for every 20 anions, and up to as many empty ones that are spread over fewer than ten atoms. The optical permittivity is from r²SCAN in VASP.", "check_against_measurements": {"summary": "Barriers for holes were compared with 18 photoemission values from three groups, mostly of simple oxides on GaN. A change of insulator within one group's values was 0.63 eV off, against 1.03 eV for predicting no change, but among the metal oxides alone it was hardly better than predicting no change. Barriers for electrons failed the same check (1.6 eV off, no better than no change), and oxynitrides, the interface's own dipole and the other properties are unchecked.", "properties": {"barrier for holes": {"bar": "missed, with an error in a change of 0.63 eV, where 0.5 was allowed and predicting no change gives 1.03", "least_change_taken_as_resolved": "0.65 eV"}}, "failed": {"barrier for electrons": "an error in a change of 1.63 eV, against a bar of 0.50 and 1.60 for predicting no change"}}, "known_limit": "Against 12 measured cases on GaN and SiC, ten of this method's conduction edges were within about 0.8 eV, as often high as low. MgO's was about 3 eV too low, and that of an oxide of Al and Ti 1.5 eV too high. So a change in the barrier for electrons between insulators was no better than predicting none.", "caveats": ["By our own rule, a cell is partly crystallised if its cations' strongest Bragg peak is over half a perfect crystal's. Glassy ones have 0.15 to 0.4 of it, and some lie between.", "The hybrid's gaps of these glasses can miss those of real films by about 2 eV either way. Silica's is 9.9 eV against a measured 8.9 (Afanas'ev and Stesmans, 2000), and MgO's barriers on GaN are 2.3 eV for holes and 0.1 for electrons, against a measured 1.2 and 2.8 (Supardan and colleagues, 2019)."], "quench_ps": 13.8, "partly_crystallised": false, "density_g_cm3": 2.744, "optical_permittivity_zz": 3.516, "gap_ev": {"r2scan": 1.977, "hse06": 2.692, "dielectric_dependent_pbe0": 3.673, "dielectric_dependent_pbe0_with_vibrations": 3.551}, "cations": {"Al": {"anions_around": 4.0, "median_bond_angstrom": 1.831}, "Mg": {"anions_around": 4.159, "median_bond_angstrom": 2.041}}, "largest_force_left_ev_angstrom": 0.024, "structure_from_learned_potential": {"lattice_angstrom": [[11.774, 0.0, 0.0], [0.0, 11.774, 0.0], [0.0, 0.0, 11.774]], "sites_fractional": [["Mg", 0.243, 0.4935, 0.6457], ["O", 0.3769, 0.4339, 0.5505], ["Mg", 0.7381, 0.4622, 0.4743], ["Mg", 0.5508, 0.5326, 0.0421], ["Mg", 0.8802, 0.3823, 0.6778], ["Mg", 0.4212, 0.616, 0.2681], ["O", 0.6764, 0.0051, 0.2393], ["N", 0.5321, 0.911, 0.5648], ["Mg", 0.7602, 0.0356, 0.0871], ["N", 0.6532, 0.8236, 0.8552], ["Mg", 0.3962, 0.0215, 0.487], ["O", 0.2734, 0.093, 0.9636], ["Mg", 0.0073, 0.0258, 0.1484], ["Mg", 0.1286, 0.6226, 0.1774], ["Al", 0.5644, 0.9391, 0.9071], ["O", 0.6061, 0.4999, 0.5591], ["Mg", 0.5842, 0.1873, 0.0301], ["Mg", 0.6583, 0.6153, 0.2541], ["Mg", 0.1835, 0.888, 0.0273], ["O", 0.8502, 0.4115, 0.0057], ["Mg", 0.6297, 0.212, 0.5586], ["Mg", 0.0372, 0.2282, 0.2718], ["O", 0.3657, 0.282, 0.3256], ["O", 0.9143, 0.7144, 0.466], ["Mg", 0.1093, 0.1022, 0.9222], ["Mg", 0.7609, 0.9675, 0.6071], ["N", 0.0306, 0.9618, 0.9867], ["Mg", 0.9592, 0.8061, 0.0618], ["Mg", 0.2338, 0.1696, 0.3735], ["N", 0.9139, 0.4344, 0.4975], ["Mg", 0.1665, 0.2504, 0.7635], ["O", 0.9699, 0.8822, 0.238], ["O", 0.3862, 0.367, 0.019], ["N", 0.7136, 0.2799, 0.4333], ["N", 0.8007, 0.9451, 0.4385], ["Mg", 0.8047, 0.8918, 0.2647], ["O", 0.1567, 0.5151, 0.0241], ["Mg", 0.3707, 0.0249, 0.0791], ["O", 0.9166, 0.1713, 0.3743], ["O", 0.2481, 0.8332, 0.662], ["N", 0.2422, 0.5911, 0.7951], ["Mg", 0.3879, 0.8764, 0.2937], ["O", 0.2637, 0.1237, 0.5317], ["O", 0.9571, 0.3601, 0.2066], ["O", 0.2936, 0.813, 0.9305], ["O", 0.8818, 0.1302, 0.1467], ["O", 0.7013, 0.7658, 0.3321], ["O", 0.9624, 0.6064, 0.2143], ["Mg", 0.7713, 0.1454, 0.2986], ["Mg", 0.4273, 0.4223, 0.386], ["Mg", 0.1934, 0.6687, 0.9432], ["N", 0.1018, 0.2861, 0.9279], ["N", 0.8191, 0.2706, 0.7992], ["Mg", 0.685, 0.1715, 0.8167], ["Mg", 0.164, 0.0171, 0.6132], ["Mg", 0.9368, 0.3069, 0.9085], ["Mg", 0.9188, 0.478, 0.3152], ["Al", 0.1681, 0.6967, 0.7005], ["Al", 0.4553, 0.3568, 0.873], ["Mg", 0.3455, 0.8709, 0.7892], ["O", 0.7699, 0.8649, 0.0949], ["Mg", 0.7808, 0.9369, 0.8512], ["N", 0.4637, 0.9947, 0.8004], ["Mg", 0.2575, 0.2499, 0.0237], ["O", 0.6702, 0.0927, 0.6725], ["N", 0.1632, 0.6277, 0.5563], ["O", 0.1046, 0.0927, 0.7515], ["Al", 0.8656, 0.273, 0.4699], ["Al", 0.781, 0.7855, 0.4626], ["O", 0.4801, 0.7613, 0.2153], ["O", 0.3062, 0.8792, 0.4365], ["O", 0.1171, 0.3868, 0.6824], ["Mg", 0.6046, 0.7919, 0.688], ["Mg", 0.4173, 0.607, 0.8348], ["O", 0.8023, 0.5225, 0.7523], ["Mg", 0.3896, 0.1405, 0.845], ["Mg", 0.9841, 0.7339, 0.3177], ["N", 0.5208, 0.4759, 0.239], ["O", 0.4118, 0.6355, 0.4411], ["O", 0.4484, 0.1595, 0.1202], ["O", 0.8818, 0.686, 0.9678], ["O", 0.9413, 0.2327, 0.5932], ["O", 0.0596, 0.9274, 0.5197], ["Mg", 0.1774, 0.4433, 0.8655], ["Mg", 0.6067, 0.86, 0.1659], ["O", 0.1757, 0.279, 0.1637], ["Mg", 0.6319, 0.5508, 0.7201], ["O", 0.6871, 0.618, 0.0898], ["Mg", 0.9671, 0.0155, 0.413], ["Mg", 0.3118, 0.5028, 0.0858], ["N", 0.0234, 0.7422, 0.7386], ["Mg", 0.9428, 0.8372, 0.615], ["Mg", 0.2367, 0.6139, 0.4038], ["Mg", 0.7259, 0.7399, 0.9852], ["Mg", 0.8963, 0.6523, 0.8085], ["Mg", 0.9933, 0.5906, 0.5473], ["O", 0.1462, 0.743, 0.3345], ["O", 0.5023, 0.9191, 0.0439], ["Mg", 0.3614, 0.2639, 0.6065], ["Al", 0.4697, 0.5618, 0.5633], ["Mg", 0.0171, 0.9037, 0.8196], ["Mg", 0.1578, 0.9015, 0.2808], ["Mg", 0.1684, 0.8041, 0.4978], ["Mg", 0.6171, 0.9405, 0.4081], ["Mg", 0.0711, 0.3802, 0.0824], ["O", 0.7563, 0.5008, 0.3145], ["N", 0.265, 0.5351, 0.2537], ["Mg", 0.4044, 0.7845, 0.5515], ["Mg", 0.4461, 0.3197, 0.1762], ["Mg", 0.9288, 0.1314, 0.7203], ["O", 0.2841, 0.91, 0.1645], ["Mg", 0.3995, 0.7801, 0.0602], ["O", 0.1316, 0.2996, 0.3963], ["O", 0.4757, 0.009, 0.3408], ["O", 0.4069, 0.6198, 0.0145], ["O", 0.1097, 0.0652, 0.2895], ["N", 0.667, 0.2386, 0.1726], ["Mg", 0.2244, 0.3748, 0.2862], ["O", 0.7524, 0.7849, 0.6086], ["O", 0.5399, 0.2301, 0.8805], ["N", 0.8861, 0.967, 0.7265], ["Al", 0.5306, 0.0293, 0.6645], ["O", 0.4803, 0.1514, 0.584], ["O", 0.1159, 0.745, 0.0699], ["Mg", 0.6573, 0.3716, 0.2807], ["Mg", 0.5464, 0.1187, 0.2458], ["Mg", 0.828, 0.2922, 0.125], ["O", 0.678, 0.0525, 0.942], ["N", 0.4837, 0.6651, 0.6802], ["Mg", 0.7364, 0.4174, 0.8757], ["Mg", 0.064, 0.3383, 0.536], ["N", 0.5607, 0.4761, 0.8676], ["N", 0.3346, 0.2985, 0.7824], ["Mg", 0.8544, 0.5643, 0.0834]]}, "structure_after_r2scan": {"lattice_angstrom": [[12.014, -0.242, 0.043], [-0.242, 11.558, -0.166], [0.043, -0.166, 11.803]], "sites_fractional": [["Mg", 0.2475, 0.5104, 0.6368], ["O", 0.3853, 0.4315, 0.5689], ["Mg", 0.7411, 0.4654, 0.4704], ["Mg", 0.5389, 0.5258, 0.0312], ["Mg", 0.8723, 0.383, 0.6808], ["Mg", 0.4261, 0.6122, 0.272], ["O", 0.6687, 0.9989, 0.2514], ["N", 0.5402, 0.912, 0.5603], ["Mg", 0.7377, 0.0488, 0.0913], ["N", 0.6561, 0.8057, 0.8548], ["Mg", 0.3965, 0.0229, 0.4957], ["O", 0.2751, 0.088, 0.9614], ["Mg", 0.9918, 0.018, 0.1361], ["Mg", 0.1315, 0.6286, 0.1783], ["Al", 0.5736, 0.9294, 0.9079], ["O", 0.6152, 0.5115, 0.5641], ["Mg", 0.5643, 0.2427, 0.0477], ["Mg", 0.6593, 0.5945, 0.2514], ["Mg", 0.1958, 0.9037, 0.01], ["O", 0.8427, 0.407, 0.0128], ["Mg", 0.6264, 0.2172, 0.5667], ["Mg", 0.0214, 0.2139, 0.2795], ["O", 0.3427, 0.2893, 0.3456], ["O", 0.9073, 0.713, 0.4628], ["Mg", 0.1097, 0.1046, 0.923], ["Mg", 0.7571, 0.966, 0.6047], ["N", 0.0361, 0.9557, 0.9781], ["Mg", 0.9774, 0.7972, 0.0525], ["Mg", 0.2243, 0.1704, 0.3883], ["N", 0.9134, 0.4377, 0.4993], ["Mg", 0.1694, 0.2478, 0.7621], ["O", 0.9617, 0.8702, 0.2201], ["O", 0.4295, 0.3714, 0.0198], ["N", 0.712, 0.2783, 0.4383], ["N", 0.8006, 0.9381, 0.4356], ["Mg", 0.7987, 0.884, 0.2572], ["O", 0.1595, 0.5223, 0.0176], ["Mg", 0.3781, 0.0285, 0.0743], ["O", 0.9074, 0.1674, 0.3824], ["O", 0.221, 0.8552, 0.6814], ["N", 0.2374, 0.6048, 0.7904], ["Mg", 0.378, 0.8849, 0.2954], ["O", 0.2632, 0.1233, 0.5418], ["O", 0.9811, 0.3517, 0.201], ["O", 0.3075, 0.8177, 0.9307], ["O", 0.8788, 0.1257, 0.1518], ["O", 0.7013, 0.748, 0.3267], ["O", 0.9663, 0.6015, 0.2101], ["Mg", 0.7659, 0.1403, 0.3065], ["Mg", 0.425, 0.426, 0.3999], ["Mg", 0.2159, 0.6717, 0.9506], ["N", 0.1006, 0.2882, 0.9244], ["N", 0.8218, 0.2706, 0.8023], ["Mg", 0.6908, 0.1629, 0.8241], ["Mg", 0.1642, 0.0126, 0.6234], ["Mg", 0.935, 0.3084, 0.9152], ["Mg", 0.9261, 0.4721, 0.3123], ["Al", 0.1581, 0.7053, 0.6984], ["Al", 0.4695, 0.3531, 0.8666], ["Mg", 0.3546, 0.849, 0.7788], ["O", 0.7518, 0.8686, 0.095], ["Mg", 0.7869, 0.9254, 0.8552], ["N", 0.4759, 0.9793, 0.7989], ["Mg", 0.2763, 0.2638, 0.9834], ["O", 0.6731, 0.097, 0.6695], ["N", 0.1633, 0.6357, 0.5505], ["O", 0.0972, 0.0907, 0.7548], ["Al", 0.8613, 0.274, 0.4772], ["Al", 0.7741, 0.7782, 0.4572], ["O", 0.4687, 0.7664, 0.2196], ["O", 0.3173, 0.8643, 0.4481], ["O", 0.138, 0.3851, 0.6794], ["Mg", 0.601, 0.7968, 0.6888], ["Mg", 0.4173, 0.6054, 0.8315], ["O", 0.8029, 0.5212, 0.757], ["Mg", 0.4007, 0.1247, 0.8435], ["Mg", 0.9777, 0.7329, 0.3163], ["N", 0.518, 0.465, 0.2528], ["O", 0.4208, 0.6199, 0.4448], ["O", 0.4461, 0.1658, 0.1326], ["O", 0.88, 0.6834, 0.9724], ["O", 0.9394, 0.2383, 0.5971], ["O", 0.0563, 0.9327, 0.5204], ["Mg", 0.1593, 0.4578, 0.8521], ["Mg", 0.6, 0.8558, 0.1664], ["O", 0.2386, 0.3289, 0.135], ["Mg", 0.6468, 0.5657, 0.7246], ["O", 0.6806, 0.6043, 0.087], ["Mg", 0.962, 0.0121, 0.4165], ["Mg", 0.3058, 0.4938, 0.0886], ["N", 0.0088, 0.7321, 0.7192], ["Mg", 0.9325, 0.8368, 0.606], ["Mg", 0.2394, 0.6337, 0.3994], ["Mg", 0.7245, 0.7339, 0.9911], ["Mg", 0.892, 0.6552, 0.8109], ["Mg", 0.9904, 0.6039, 0.5556], ["O", 0.1382, 0.7529, 0.3308], ["O", 0.5072, 0.9214, 0.0448], ["Mg", 0.3616, 0.2639, 0.6201], ["Al", 0.4783, 0.5612, 0.5732], ["Mg", 0.0213, 0.9102, 0.8033], ["Mg", 0.1425, 0.8921, 0.241], ["Mg", 0.1652, 0.8144, 0.4937], ["Mg", 0.6149, 0.9441, 0.4068], ["Mg", 0.0929, 0.378, 0.0793], ["O", 0.7647, 0.4837, 0.3018], ["N", 0.2637, 0.5482, 0.2538], ["Mg", 0.4243, 0.7767, 0.5348], ["Mg", 0.4011, 0.3158, 0.1908], ["Mg", 0.925, 0.1332, 0.7212], ["O", 0.2882, 0.9184, 0.1613], ["Mg", 0.3966, 0.7836, 0.0655], ["O", 0.1192, 0.2964, 0.3932], ["O", 0.4709, 0.0178, 0.3488], ["O", 0.3985, 0.6174, 0.0112], ["O", 0.1, 0.0627, 0.2786], ["N", 0.6763, 0.2251, 0.1729], ["Mg", 0.2147, 0.3852, 0.2933], ["O", 0.7404, 0.775, 0.6016], ["O", 0.5502, 0.2268, 0.8839], ["N", 0.8813, 0.9635, 0.7231], ["Al", 0.5371, 0.0281, 0.6659], ["O", 0.4785, 0.1523, 0.5998], ["O", 0.1326, 0.7572, 0.076], ["Mg", 0.6492, 0.3583, 0.2828], ["Mg", 0.5473, 0.1139, 0.2426], ["Mg", 0.8341, 0.2913, 0.1336], ["O", 0.6894, 0.0388, 0.9327], ["N", 0.47, 0.6777, 0.6802], ["Mg", 0.737, 0.4161, 0.8767], ["Mg", 0.0615, 0.3459, 0.5381], ["N", 0.5643, 0.4813, 0.8545], ["N", 0.3386, 0.2843, 0.8016], ["Mg", 0.8496, 0.5617, 0.0879]]}, "run_times": ["r²SCAN and HSE06 on the channel's crystal in our DFT code (8 atoms): 8 s on 16 vCPUs (Intel Xeon).", "melt, quench and vibrations of the glass with PET-MAD, 6 runs (134 atoms): 2,423 to 3,754 s each on 4 vCPUs (AMD EPYC).", "r²SCAN relaxation of the glass in our DFT code, 6 runs (134 atoms): 87 to 410 s each on 16 vCPUs (AMD EPYC, Intel Xeon).", "levels of the glass in our DFT code, once with HSE06 and twice with dielectric-dependent PBE0, 6 runs (134 atoms): 438 to 1,055 s each on 16 vCPUs (Intel Xeon).", "melt and quench of the insulator on the channel with PET-MAD, 10 runs (312 atoms): 592 to 1,809 s each on 16 vCPUs (AMD EPYC, Intel Xeon).", "r²SCAN relaxation of the stack in our DFT code, 10 runs (408 atoms): 209 to 446 s each on 16 vCPUs (AMD EPYC, Intel Xeon)."]}